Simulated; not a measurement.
{"formula": "HoCuPb", "space_group": "P6_3mc", "property": "surface energy and work function", "of": {"face": "(1 0 -1 0)", "termination": "CuPb, with 2 Ho at 1.32 Å beneath it as cut"}, "method": {"name": "r²SCAN on a slab", "program": "our DFT code", "known_error": "In our r²SCAN tests, work functions were 0.2 eV too low on average and up to 0.7 (37 faces of 16 crystals), and five elements' mean surface energies within 21% of measurement; compounds' are untested."}, "notes": ["The surface stress is rough: in our test on one face of a metal, it went from 0.8 to 1.9 N/m with the mesh and the thickness.", "The slab is bare and stoichiometric. A learned potential (PET-OMat) chose its cut and starting positions, from which r²SCAN relaxed it. A reconstruction may have been missed, and no other thickness was tried.", "The values leave out spin–orbit coupling.", "The remaining notes are on the crystal's structure and ground state.", "A real form can lie above another if it is made at high pressure or temperature. DFT can also misrank two forms, as r²SCAN puts rutile above anatase, and hcp Co above bcc.", "Ho is calculated as trivalent, with its 4f electrons held in the core, so their moment and levels are left out. Its PAW file is pslibrary's, regenerated with an added f projector that was set by agreement with VASP.", "The ground state's values with spin–orbit coupling are our DFT code's without it, plus the changes that VASP finds in r²SCAN, since our DFT code can't add it with our PAW files that hold 4f electrons in the core."], "values": {"surface_energy_J_per_m2": 1.43, "work_function_eV": 4.45, "tensile_surface_stress_averaged_over_directions_N_per_m": 1.0, "outer_atoms_move_out_from_slab_middle_A": {"Cu": -0.16, "Pb": 0.19}}, "structure": {"cell": {"a": 4.555, "c": 7.335}, "sites": [["Ho", "2a", 0, 0, 0], ["Cu", "2b", "1/3", "2/3", 0.1677], ["Pb", "2b", "1/3", "2/3", 0.7696]], "relaxed_in": "r²SCAN", "starting_structure": "a calculated one from the Materials Project", "slab": {"atoms": 24, "thickness_A": 15.8, "surface_cell": {"a": 4.56, "b": 7.34, "gamma": 90.0}}}, "ground_state": {"method": "r²SCAN", "program": "our DFT code", "energy_above_hull_meV_per_atom": 28, "magnetic_order_without_4f_moments": "none"}, "notes_on_the_results": {"notes": ["The cut breaks 12.0 Cu–Pb (2.73 Å), 12.0 Ho–Cu (2.90 to 3.59 Å) and 12.0 Ho–Pb (3.13 to 3.29 Å) bonds per nm², for the two new faces together.", "Another cut of this face gives 1.44 J/m².", "The remaining notes are on the crystal's structure and ground state.", "The crystal lies 28 meV per atom above another structure of this formula, one built by analogy with a form of HoAuPb, in space group F-43m."]}, "run_times": {"this_property": ["The learned potential PET-OMat, first guess at the structure, which DFT may not use (6 atoms): 7 s on 4 vCPUs (AMD EPYC).", "The learned potential PET-OMat, screening and relaxations of candidate slabs, 3 runs (at most 112 atoms): from 27 s (1 face) to 2.1 min (12 faces) on 16 vCPUs, summing to 3.5 min.", "Our DFT code, r²SCAN relaxation in a fixed cell, 6 runs (cell with vacuum): from 15 s (12 atoms, 64 k-points, 5 steps) to 4.8 min (60 atoms, 16 k-points, 6 steps) on 16 vCPUs (AMD EPYC), summing to 9.3 min.", "Our DFT code, r²SCAN single point, 7 runs: from 31 s (12 atoms, 756 k-points) to 5.1 min (60 atoms, 36 k-points, cell with vacuum) on 16 vCPUs (AMD EPYC), summing to 12 min.", "Our DFT code, r²SCAN single point, 4 runs: from 26 s (6 atoms, 1,296 k-points) to 3.4 min (6 atoms, 1,800 k-points) on 4 vCPUs (AMD EPYC), summing to 6.8 min.", "Together these used 7.0 vCPU-hours.", "These runs were for 6 cuts of its faces together."]}}